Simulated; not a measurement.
{"formula": "Sr3BO5", "space_group": "I4/mcm", "property": "electric field gradients and quadrupole couplings", "method": {"name": "r²SCAN", "program": "dft", "known_error": "In our tests on 74 crystals, none a known magnet or with a U, 83 quadrupole couplings lay typically 10% from the measured ones, but small ones can be far off, and in four salts with nearly degenerate d orbitals Fe's Mössbauer splittings were mostly 1.6 to 3 times too large."}, "notes": ["The gradients are for atoms at rest. Vzz is the tensor's principal value of largest size. A coupling is the size of eQVzz/h, for the isotope's tabulated quadrupole moment Q (Stone, IAEA, INDC(NDS)-0833, 2021). A site's number counts its element's sites in the structure's order.", "The gradients are those of the magnetic state, whose order, uneven filling of the orbitals or slight distortion can give a site a gradient or an asymmetry that the structure's symmetry forbids. Where it makes a site's atoms differ, the largest is given. An NQR line leaves out the hyperfine field of that order, which would split it.", "The remaining notes are on the crystal's structure and ground state.", "r²SCAN can give a metal moments that are too large, or that the real one lacks, and can choose the wrong order."], "caution": "The crystal's structure or ground state is in some doubt; see the notes after the results.", "values": {"sites": {"Sr1": {"Vzz_1e21_V_per_m2": -7.12, "asymmetry": 0.0, "isotope": "87Sr", "quadrupole_coupling_size_MHz": 52.5, "highest_NQR_line_MHz": 8.75}, "Sr2": {"Vzz_1e21_V_per_m2": -6.5, "asymmetry": 0.73, "isotope": "87Sr", "quadrupole_coupling_size_MHz": 47.9, "highest_NQR_line_MHz": 7.63}, "B": {"Vzz_1e21_V_per_m2": -0.13, "asymmetry": 0.0, "Vzz_axis": "along c", "isotope": "11B", "quadrupole_coupling_size_MHz": 0.131, "highest_NQR_line_MHz": 0.066}, "O1": {"Vzz_1e21_V_per_m2": -0.21, "asymmetry": 0.0, "isotope": "17O", "quadrupole_coupling_size_MHz": 0.131, "highest_NQR_line_MHz": 0.039}, "O2": {"Vzz_1e21_V_per_m2": -4.85, "asymmetry": 0.7, "isotope": "17O", "quadrupole_coupling_size_MHz": 3.0, "highest_NQR_line_MHz": 0.834}}}, "structure": {"cell": {"a": 6.781, "c": 10.299}, "sites": [["Sr", "4a", 0, 0, 0.25], ["Sr", "8h", 0.1806, 0.6806, 0], ["B", "4b", 0, 0.5, 0.25], ["O", "4c", 0, 0, 0], ["O", "16l", 0.1223, 0.6223, 0.3378]], "relaxed_in": "r²SCAN", "starting_structure": "a calculated one from the Alexandria database"}, "ground_state": {"method": "r²SCAN", "program": "dft", "energy_above_hull_meV_per_atom": 97, "magnetic_order": "ferromagnetic", "kind_of_order_is_decided_in_this_method": false}, "notes_on_the_results": {"notes": ["By Löwdin's projections, B's p orbital along the axis of Vzz holds 0.62 electrons, and the two across it 0.61 each on average. These counts move charge from anions to cations, so they compare only between sites with like neighbours, and to about 0.03 electron. In our tests an imbalance of under 0.2 electron followed the gradient poorly.", "At Sr1, Sr2, O1 and O2, a coarser mesh of k-points may change the gradient by up to a quarter, or by 0.04 × 10²¹ V/m² where it is small.", "The remaining notes are on the crystal's structure and ground state.", "The magnetic order is undecided, since the lowest states are too close to rank with confidence.", "The crystal's carriers and moments are those of holes in its anions' p bands. A functional without exact exchange spreads such holes too far, and so can a hybrid on the same symmetric structure. A real crystal would probably trap them, on single anions or in bonds between two, and not be a magnetic metal."]}, "run_times": {"this_property": ["r²SCAN single point with electric field gradients, 2 runs (18 atoms, spin-polarised): 15 s (432 k-points) and 31 s (800 k-points) on 16 vCPUs (AMD EPYC).", "r²SCAN single point (18 atoms, 432 k-points, spin-polarised): 19 s on 16 vCPUs (AMD EPYC).", "Together these used 17 vCPU-minutes."]}}